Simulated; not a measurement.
{"formula": "CuInS2", "space_group": "I-42d", "property": "an insulator's band gap by Slater's half-occupation idea, a semilocal stand-in for GW", "method": {"name": "the DFT-1/2 method, starting from the crystal as relaxed in r²SCAN", "program": "VASP 6.6.1; Quantum ESPRESSO 7.5 for the free atoms' tabulated potentials", "run_in": "PBEsol-1/2", "in_general": "Ferreira, Marques and Teles's method (2008) adds to PBEsol the change in an atom's potential on losing half an electron, cut off to give the widest gap. It is self-consistent, without spin–orbit coupling. Against Tran and Blaha's measured gaps (2017), ours average 0.3 eV too wide for 32 semiconductors (at worst 1.0), and too narrow for five wide-gap oxides (0.5), seven wide-gap halides (1.0), and copper(I) oxide and halides (0.9). Quantum ESPRESSO's atomic code gives that change in the potential, and VASP the levels. Our own scripts trim the change, add it to the PAW data, choose the shells and radii, and find the band edges.", "caveats": ["The compounds of copper(I) that we compared with measurement have much Cu d at the top too. On average the gaps of three halides and an oxide came out 0.9 eV too narrow, and those of six chalcopyrites with S, Se or Te 0.3 eV.", "Its base functional and its rule for d shells were kept here partly because the alternatives overshot measured gaps further, and this crystal may have been among those compared."]}, "values": {"band_gap_in_PBEsol-1/2_in_eV": 1.21, "excess_of_the_least_direct_gap_over_the_band_gap_in_PBEsol-1/2_in_eV": 0}, "structure": {"cell": {"a": 5.521, "c": 11.132}, "sites": [["Cu", "4a", 0, 0, 0], ["In", "4b", 0, 0, 0.5], ["S", "8d", 0.2217, 0.25, 0.125]], "relaxed_in": "r²SCAN", "starting_structure": "a measured one from the Crystallography Open Database"}, "notes_on_the_results": {"notes": ["Band gap in PBEsol-1/2, by VASP, on the structure that r²SCAN gave: 1.21 eV, direct, at Γ.", "In plain PBEsol, the valence top's projection on the atoms' orbitals is 42% Cu d, 31% S p and 11% S s. Half an electron was taken from each of Cu 3d and S 3p.", "The radii were scanned on a coarser k-mesh, where plain PBEsol gives no gap. With Cu 3d's potential cut off at 1.24, 1.45 and 1.70 Å, the gap is 1.20, 1.21 and 1.20 eV, against 0.31 without it, so 1.48 Å was taken, at the peak of a curve through those. With S 3p's potential cut off at 1.70, 1.99 and 2.33 Å, the gap is 1.11, 1.21 and 1.09 eV, against 0.50 without it, so 1.98 Å was taken, at the peak of a curve through those.", "With the correction, the projection is 59% Cu d and 36% S p at the valence top, and 43% In s, 33% S s and 13% S p at the conduction bottom. The compounds of copper(I) that we compared with measurement have much Cu d at the top too. On average the gaps of three halides and an oxide came out 0.9 eV too narrow, and those of six chalcopyrites with S, Se or Te 0.3 eV.", "Band gap in r²SCAN itself, by our DFT code in the ground state: 0.36 eV, direct, at Γ."]}, "run_times": {"this_calculation": ["VASP, PBEsol-1/2 ground state and band-edge search, with the coarser runs that choose the correction (8 atoms, 147 k-points): 5.2 min on 16 vCPUs (AMD EPYC)."]}}